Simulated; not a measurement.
{"series": "Ag adatoms on Rh(111), under strain", "what_changes": "the biaxial strain", "about": "These values are gathered from the members' own records, and the series may have further members that aren't given here. A pair of members is compared in the methods that have both. The methods disagree on it if two put it in opposite orders, each by more than any stated margin, and it's otherwise too close to tell if one is within that margin. Signs are counted likewise. A percentage is null where the mean size is within the margin. Agreement between methods doesn't show that they're right.", "quantities": [{"quantity": "barrier for hopping, in the easiest direction, in eV", "methods_and_checks": [{"for": ["3% of biaxial compression", "1.5% of biaxial compression", "1.5% of biaxial tension", "3% of biaxial tension"], "about": "Plane-wave PAW in the DFT code. Sites and paths were searched on a learned potential that was corrected to each member's first method, and were converged in every semilocal one, while any hybrid's values are single points. A barrier for hopping is the highest saddle on the lowest route that was found from the adatom's lowest site to a copy of it, less that site's energy. On flat faces, mostly of metals, r²SCAN+rVV10's barriers have a median error of 26% against 87 measurements, which misses our mark of 20%. No strained, capped, alloyed or partly covered metal was among them."}, {"for": ["no strain"], "about": "Plane-wave PAW in the DFT code. Sites and paths were searched on a learned potential that was corrected to each member's first method, and were converged in every semilocal one, while any hybrid's values are single points. A barrier for hopping is the highest saddle on the lowest route that was found from the adatom's lowest site to a copy of it, less that site's energy. On flat faces, mostly of metals, r²SCAN+rVV10's barriers have a median error of 26% against 87 measurements, which misses our mark of 20%."}], "members": [{"member": "3% of biaxial compression", "note": "Its own record lists a doubt.", "PBEsol": 0.078, "r²SCAN+rVV10": 0.073, "RPBE": 0.058}, {"member": "1.5% of biaxial compression", "note": "Its own record lists a doubt.", "PBEsol": 0.085, "r²SCAN+rVV10": 0.08, "RPBE": 0.063}, {"member": "no strain", "note": "Its own record lists a doubt.", "PBEsol": 0.092, "r²SCAN+rVV10": 0.086, "RPBE": 0.068}, {"member": "1.5% of biaxial tension", "note": "Its own record lists a doubt.", "PBEsol": 0.097, "r²SCAN+rVV10": 0.09, "RPBE": 0.072}, {"member": "3% of biaxial tension", "note": "Its own record lists a doubt.", "PBEsol": 0.1, "r²SCAN+rVV10": 0.094, "RPBE": 0.075}], "agreement": {"margin": 0.02, "all methods": {"on_each_member's_sign": {"agree": 5, "disagree": 0}, "on_each_pair's_order": {"agree": 0, "disagree": 0, "too_close_to_tell": 10}}, "r²SCAN+rVV10 against PBEsol": {"on_each_member's_sign": {"agree": 5, "disagree": 0}, "on_each_pair's_order": {"agree": 1, "disagree": 0, "too_close_to_tell": 9}, "mean_difference": -0.0058, "mean_absolute_difference_as_percent_of_the_mean_size": 6.4, "mean_absolute_difference_in_changes_between_members_as_percent_of_their_mean_size": null}, "RPBE against PBEsol": {"on_each_member's_sign": {"agree": 5, "disagree": 0}, "on_each_pair's_order": {"agree": 0, "disagree": 0, "too_close_to_tell": 10}, "mean_difference": -0.0232, "mean_absolute_difference_as_percent_of_the_mean_size": 25.7, "mean_absolute_difference_in_changes_between_members_as_percent_of_their_mean_size": null}}}, {"quantity": "adsorption energy, in eV", "methods_and_checks": ["Plane-wave PAW in the DFT code. Sites and paths were searched on a learned potential that was corrected to each member's first method, and were converged in every semilocal one, while any hybrid's values are single points. An adsorption energy is from the clean slab and the free atom, and is negative where the atom binds. Against 26 measured adsorption energies of metal atoms, nearly all on metals, r²SCAN+rVV10's median error is 26% (0.53 eV; always guessing the measured median gives 15%), and it binds too strongly in 21. That misses our mark of 10%."], "members": [{"member": "3% of biaxial compression", "note": "Its own record lists a doubt.", "PBEsol": -2.725, "r²SCAN+rVV10": -2.832, "RPBE": -1.947}, {"member": "1.5% of biaxial compression", "note": "Its own record lists a doubt.", "PBEsol": -2.761, "r²SCAN+rVV10": -2.854, "RPBE": -1.959}, {"member": "no strain", "note": "Its own record lists a doubt.", "PBEsol": -2.789, "r²SCAN+rVV10": -2.864, "RPBE": -1.967}, {"member": "1.5% of biaxial tension", "note": "Its own record lists a doubt.", "PBEsol": -2.807, "r²SCAN+rVV10": -2.869, "RPBE": -1.979}, {"member": "3% of biaxial tension", "note": "Its own record lists a doubt.", "PBEsol": -2.824, "r²SCAN+rVV10": -2.859, "RPBE": -1.992}], "agreement": {"margin": 0.02, "all methods": {"on_each_member's_sign": {"agree": 5, "disagree": 0}, "on_each_pair's_order": {"agree": 2, "disagree": 0, "too_close_to_tell": 8}}, "r²SCAN+rVV10 against PBEsol": {"on_each_member's_sign": {"agree": 5, "disagree": 0}, "on_each_pair's_order": {"agree": 4, "disagree": 0, "too_close_to_tell": 6}, "mean_difference": -0.0744, "mean_absolute_difference_as_percent_of_the_mean_size": 2.7, "mean_absolute_difference_in_changes_between_members_as_percent_of_their_mean_size": 71.7}, "RPBE against PBEsol": {"on_each_member's_sign": {"agree": 5, "disagree": 0}, "on_each_pair's_order": {"agree": 4, "disagree": 0, "too_close_to_tell": 6}, "mean_difference": 0.812, "mean_absolute_difference_as_percent_of_the_mean_size": 29.2, "mean_absolute_difference_in_changes_between_members_as_percent_of_their_mean_size": 54.9}}}]}